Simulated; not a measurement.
{"about": "The threshold displacement energy is the least kinetic energy that one atom of a crystal has to be given for a defect to be left behind. It decides which ions and electrons damage the crystal in plasma etching, ion implantation and electron microscopy, and it depends strongly on the direction of the kick. This record gathers one atom's thresholds in all the directions that were calculated, each of which has a record of its own. Simulators of implantation and radiation damage take the mean over directions. The damage may be among any of the crystal's elements, and not only the struck one.", "case": "N off the threefold axes, bonded to 3 Si, in Si3N4 (β-Si₃N₄ structure)", "method": "Born–Oppenheimer molecular dynamics in r²SCAN, in VASP (plane waves to 400 eV, the PAW files Si_GW, N_GW_new, the Γ point alone, no spin, and Gaussian smearing of 0.1 eV), in a cell of 182 atoms at the lattice constants of r²SCAN. One atom of the relaxed crystal is given the kick, and our own velocity Verlet integrator moves the atoms on VASP's forces. Friction on the half of the atoms that lie farthest from the kick stands in for the rest of the crystal. A trajectory ends once every atom is back on a site of its own element, though not necessarily its first one, or once the damage has stopped changing. What is left is then relaxed, and counts as damage if an atom is still out of place and the cell lies over 0.5 eV above the perfect one. The kick is raised in strides of 20%, or more while no atom gets far, and the first stride that leaves damage is halved. Where an atom first went over 1.8 bonds and came back, at under two thirds of the threshold, the kicks 9.5% on either side are tried too.", "limits": "The nuclei are classical and start at rest, with no thermal or zero-point motion, which would blur the threshold. The electrons stay in their lowest state without spin, so excited states and doping play no part. The cell as a whole is neutral, though a vacancy and an interstitial in it can take opposite charges. Damage counts as lasting if it's still there at the end, however small the barrier to its healing, so much of it may not survive at room temperature. A stronger kick doesn't always leave more damage, and a narrow window of damage can be missed between the kicks that were tried, or below them.", "tests_of_the_method": "The cell's size, the friction and the rules for ending a trajectory were tested without DFT, on 180 thresholds in eight classical models of Si, diamond, SiC, GaN, CdTe, quartz and MgO, against longer runs in cells of about 4,000 atoms with no friction, and with the damage relaxed in both. Of the thresholds for any damage, 60% were the same and 86% within 20%, but 8% differed by over a factor of 1.5, and those for a vacancy and an interstitial did about as well. In the same models a search in steps of 9.5% found a lower window of damage in a tenth of the cases, a median 30% lower. The PAW files' errors at short range are from two free atoms' energy in r²SCAN, in VASP at 400 eV, less that with all electrons, in PySCF. Of 24 relaxed vacancy–interstitial pairs that were drawn at random (in Al2O3, AlN, GaAs, Ge, MgO, Si3N4, SiC, SiGe, SiO2), and run for 0.5 ps at about 250 K, 24 lasted. ", "lab_check": "In crystals of this sort these thresholds haven't been checked against measurements. In oxides, the same method's least thresholds for O came out 60% and 72% under two measured ones.", "crystal_in_r²SCAN": {"name": "Si3N4 (β-Si₃N₄ structure)", "axes_in_which_directions_are_indexed_Å": {"a": [7.602, 0.0, 0.0], "b": [-3.801, 6.584, 0.0], "c": [0.0, 0.0, 2.905]}, "volume_per_atom_Å³": 10.39, "masses_Da": {"Si": 28.08, "N": 14.01}, "shortest_distance_between_the_supercell's_images_Å": 13.2, "the_struck_atom's_bonds_Å": {"Si": [1.73, 1.74, 1.74]}, "the_struck_atom's_Bader_charge": -2.31, "mean_Bader_charges": {"Si": 3.08, "N": -2.31}}, "threshold_in_r²SCAN_for_any_lasting_damage": {"least_found": {"eV": 16.4, "direction": "about 3° off [−1 0 1 0], 55° from pointing at a bonded neighbour"}, "mean_over_random_directions": {"eV": 28.5, "standard_error_eV": 5.2, "standard_error_as_percent": 18, "directions": 6}}, "threshold_in_r²SCAN_for_a_vacancy_and_an_interstitial": {"least_found": {"eV": 16.4, "direction": "about 3° off [−1 0 1 0], 55° from pointing at a bonded neighbour"}, "mean_over_random_directions": {"eV": 28.5, "standard_error_eV": 5.2, "standard_error_as_percent": 18, "directions": 6}}, "by_direction_in_r²SCAN": [{"direction": "about 3° off [0 0 0 1], 34° from pointing at a bonded neighbour", "unit_vector": [0.05, -0.016, 0.999], "for_any_lasting_damage_eV": 19.7, "for_a_vacancy_and_an_interstitial_eV": 28.4, "doubts": ["Some of these results are doubtful; see the notes after them."], "notes_on_the_results": {"doubts": ["At 20.6 eV an atom ends 0.79 bonds from its own site, close to where that site would count as empty or not, so the threshold for a vacancy may rest on our choice of that limit.", "At 24.8 eV an atom ends 0.79 bonds from its own site, close to where that site would count as empty or not, so the threshold for a vacancy may rest on our choice of that limit."]}}, {"direction": "about 3° off [1 1 −2 0], 60° from pointing at a bonded neighbour", "unit_vector": [0.537, 0.843, 0.029], "for_any_lasting_damage_eV": 23.7, "for_a_vacancy_and_an_interstitial_eV": 23.7}, {"direction": "about 3° off [1 0 −1 0], 74° from pointing at a bonded neighbour", "unit_vector": [0.891, 0.454, 0.006], "for_any_lasting_damage_eV": 19.7, "for_a_vacancy_and_an_interstitial_eV": 19.7}, {"direction": "about 3° off [−1 0 1 0], 55° from pointing at a bonded neighbour", "unit_vector": [-0.877, -0.477, -0.046], "for_any_lasting_damage_eV": 16.4, "for_a_vacancy_and_an_interstitial_eV": 16.4}, {"direction": "about 3° off the line of one of its bonds, towards that neighbour, 3° from pointing at a bonded neighbour", "unit_vector": [-0.158, -0.987, 0.004], "for_any_lasting_damage_eV": 44.8, "for_a_vacancy_and_an_interstitial_eV": 44.8}, {"direction": "about 3° off the line of one of its bonds, away from that neighbour, 54° from pointing at a bonded neighbour", "unit_vector": [0.088, 0.995, -0.049], "for_any_lasting_damage_eV": 19.7, "for_a_vacancy_and_an_interstitial_eV": 19.7}, {"direction": "random direction 1, along [−0.5 1 −0.5 −0.02], 62° from pointing at a bonded neighbour", "unit_vector": [-0.499, 0.866, -0.006], "for_any_lasting_damage_eV": 28.4, "for_a_vacancy_and_an_interstitial_eV": 28.4}, {"direction": "random direction 2, along [0.21 −0.78 0.57 1], 27° from pointing at a bonded neighbour", "unit_vector": [0.243, -0.922, 0.302], "for_any_lasting_damage_eV": 23.7, "for_a_vacancy_and_an_interstitial_eV": 23.7}, {"direction": "random direction 3, along [0.1 −0.05 −0.05 1], 38° from pointing at a bonded neighbour", "unit_vector": [0.373, 0.004, 0.928], "for_any_lasting_damage_eV": 19.7, "for_a_vacancy_and_an_interstitial_eV": 19.7}, {"direction": "random direction 4, along [−0.03 −0.1 0.13 1], 60° from pointing at a bonded neighbour", "unit_vector": [-0.096, -0.45, 0.888], "for_any_lasting_damage_eV": 53.8, "for_a_vacancy_and_an_interstitial_eV": 53.8}, {"direction": "random direction 5, along [−0.28 −0.4 0.68 1], 27° from pointing at a bonded neighbour", "unit_vector": [-0.387, -0.853, 0.351], "for_any_lasting_damage_eV": 26.0, "for_a_vacancy_and_an_interstitial_eV": 26.0}, {"direction": "random direction 6, along [−0.17 0.03 0.14 1], 56° from pointing at a bonded neighbour", "unit_vector": [-0.546, -0.206, 0.812], "for_any_lasting_damage_eV": 19.7, "for_a_vacancy_and_an_interstitial_eV": 19.7}], "structures": {"about": "Lengths are in Å, positions are Cartesian, and atoms are counted from 0.", "primitive_cell": {"symbols": ["Si", "Si", "Si", "Si", "Si", "Si", "N", "N", "N", "N", "N", "N", "N", "N"], "cell": [[7.6021, 0.0, 0.0], [-3.8011, 6.5836, 0.0], [0.0, 0.0, 2.9051]], "positions": [[-1.592, 5.0628, 2.1788], [5.3931, 1.5208, 0.7263], [3.5885, 3.9102, 0.7263], [0.2125, 2.6735, 2.1788], [1.3795, 5.431, 2.1788], [2.4215, 1.1527, 0.7263], [0.0, 4.3891, 2.1788], [3.8011, 2.1945, 0.7263], [2.3935, 0.2036, 2.1788], [1.4075, 6.38, 0.7263], [-2.428, 4.6126, 0.7263], [6.229, 1.9711, 2.1788], [2.7806, 4.409, 2.1788], [1.0204, 2.1746, 0.7263]]}, "struck_atom_of_the_primitive_cell": 8, "supercell_in_primitive_vectors": [[2, 1, 0], [1, -1, 1], [1, 0, -4]], "struck_atom_of_the_supercell": {"number": 8, "starts_at": [2.394, 0.204, 2.179]}}, "run_times": ["a leg of a r²SCAN trajectory in VASP, 150 runs (182 atoms): 227 to 4,049 s each on 32 vCPUs (AMD EPYC, Intel Xeon).", "r²SCAN relaxation after a trajectory, in VASP, 17 runs (182 atoms): 447 to 1,231 s each on 32 vCPUs (AMD EPYC, Intel Xeon)."]}